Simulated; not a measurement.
{"reaction": "[Co(H₂O)₆]²⁺ + C₂H₃N₃ ⇌ [Co(C₂H₃N₃)(H₂O)₅]²⁺ + H₂O", "what": "Binding of C₂H₃N₃, to give Co(II) with 1 × 1,2,4-triazole, at a net charge of +2", "ligand": {"name": "1,2,4-triazole", "as_a_neutral_molecule": "C₂H₃N₃", "SMILES_without_its_movable_protons,_and_with_its_donors_numbered": "c1[n:3]c[n-:1][n:2]1"}, "about": "An equilibrium in water at 25 °C and infinite dilution, of the sort that decides what wet etches, cleans and polishes dissolve and keep in solution. A complex here has one central atom, and is given in its lowest form found, with whatever number of bound waters that has. Ions and ligands are crossed to fill series, so many of these species would really precipitate, polymerise or react further, or form too slowly to be seen, and none of that is considered.", "series": ["Binding of C₂H₃N₃, to give M(II) with 1 × 1,2,4-triazole, at a net charge of +2", "Binding of L, with a charge of 0, to give Co(II) with 1 × L, at a net charge of +2", "Binding of C₂H₃N₃, to give Co(II) with n × 1,2,4-triazole, at a net charge of +2"], "method": {"solvent": "There are two models of the water, both inside a continuum. The fuller one gives each solute 12 explicit outer waters, beyond any that are bound to its centre. The other has no outer waters. The continuum has no hydrogen bonds, and hydrates small or highly charged ions too weakly, so without outer waters a reaction that neutralises charge is often too favourable by many powers of ten.", "structures": "The learned potential OrbMol-v2, with a cheap continuum and corrections from DFT, searched the number of bound waters, the donors, the protons' places, the shape and the conformation. The lowest forms were then relaxed in B3LYP-D4 by PySCF, in C-PCM water with SMD's radii, with def2-SVP on H to F, def2-TZVP on heavier atoms (less the main groups' f functions), and diffuse functions on N, chalcogens and halogens. They were ranked by their free energy in ωB97M-V, the main method, less 8 kJ/mol for each bound water, which is our estimate of its gain from outer waters. The lowest was given outer waters, as were any close second and any likely form with one or two more bound waters, which may last only among outer ones. The lowest of those was then taken, by that method and the potential's vibrations, or by DFT's own where those were in doubt. It's used in every method. The model with no outer waters uses the form from which that cluster was begun, which needn't be its own lowest. Except under its clusters, a species is described below as it is with no outer waters.", "outer_waters": "The learned potential searched about 250 arrangements of the outer waters on that form, and B3LYP-D4 relaxed the whole of the likeliest cluster in which the solute keeps its protons and ligands. Its vibrations are from one-sided differences of DFT's forces, less the potential's estimate of their anharmonic error. A solute X has the chemical potential of X(H₂O)₁₂, less that of (H₂O)₁₂ at a twelfth of the liquid's concentration. One minimum so stands for the liquid's many arrangements. Bound waters may come off as it relaxes, which leaves more than 12 outer ones, and those further ones are subtracted at water's own chemical potential. The solute's conformation isn't searched again among the waters, so it may keep an inner hydrogen bond that they would really open. A free ligand, or an ion with only water's ligands, usually has the mean of two or three independent searches. Any CCSD(T) value with outer waters is ωB97M-V's, plus what CCSD(T) changes in the reaction without them, in which each proton is for this counted as H₃O⁺ less H₂O. There is none if a species has another form among the waters.", "free_energies": "All methods share the terms for nuclear motion: a rigid rotor with B3LYP-D4's unscaled harmonic vibrations, from differences of its forces, with Grimme's free-rotor entropy for modes under about 100 cm⁻¹. Small imaginary wavenumbers, which waters' nearly free turns often give, count as real. The terms include the spin's multiplicity and the symmetry number, which for a complex and its clusters is that of its donors on the nearest ideal polyhedron, halved if it's chiral and its ligand isn't. A linear complex has the whole molecule's, if that is larger. Other forms, conformers and orbital degeneracy aren't counted. Solutes are at 1 mol/L, and water is the pure liquid.", "energies": "Final energies are single points by PySCF, in the def2-TZVPD basis with density fitting, in SMD's continuum of water at 25 °C, with SMD18's radii for Br and I and at least 2 Å for each metal. Elements past Kr have def2's scalar-relativistic core potentials, and there is no other relativity, no spin–orbit coupling and no counterpoise correction. The second continuum is C-PCM, with 1.2 times the van der Waals radii (1.32 Å for H, and at least 2.4 Å for metals) and no surface tensions. The values in a vacuum are on the same structures. There most ions with two or more negative charges don't bind their last electrons, which only the basis holds in. Open shells are unrestricted. Several fillings of the centre's open shell were tried where its levels lie close.", "water": "With outer waters, a water molecule's chemical potential is the step from (H₂O)₁₂ to (H₂O)₁₃, by the means of about 16 searches of each. Without them, it's that of one molecule in the continuum, at 55.34 mol/L.", "properties": "Charges, spins and Wiberg's bond orders are of ωB97M-V's orbitals in SMD, in intrinsic atomic orbitals that are built on the free atoms' Hartree–Fock orbitals. The frontier levels are that calculation's too, where the lowest empty one is often a diffuse state, and the dipole is about the centre of mass.", "tests": "Of 464 species that were searched again with twice the starts, 13 came out over 14 kJ/mol lower with outer waters, which is 2.5 powers of ten in a constant, and 13 as much higher. The largest fall was 25 kJ/mol. Of 925 searches of outer waters on ions that had several, 1 ended over 25 kJ/mol above their middle one, or the lower of two. Such a stray is left out, but wouldn't be noticed in a complex with a ligand, which nearly always has only one. In 189 reactions with no outer waters, ωB97M-V/def2-QZVPPD was 2.9 kJ/mol from the main method on average (4.2% of their free energies' mean size). In 189 reactions with no outer waters, ωB97M-V by Psi4 was 0.9 kJ/mol from the main method on average (1.3% of their free energies' mean size).", "runs": "The runs below include those on rival forms, whose warnings needn't apply to the forms that are used."}, "results": [{"model": "with 12 outer waters", "equation": "[Co(H₂O)₆]²⁺ + C₂H₃N₃ ⇌ [Co(C₂H₃N₃)(H₂O)₅]²⁺ + H₂O", "known_error": "Against 553 binding constants that were measured, or follow from measured constants, ωB97M-V's values with 12 outer waters were 2.5 powers of ten off on average (50% of their mean size), with a mean error of +1.8. The other methods' average misses were: PBE0-D3(BJ) 3.3, r²SCAN-D4 2.9, CCSD(T) 2.5 (on 131). Between like-charged cases that differ only in the ion or the ligand, the 2741 changes were off by 67% of their measured mean size, and 92% of the 1754 of a power of ten or more had the right sign. Within one oxidation state, the 2708 changes were off by 67% of their measured mean size, and 92% of the 1736 of a power of ten or more had the right sign. The check of ωB97M-V, whose marks were 2 powers of ten, 50% and 85%, was missed. For the 270 with a ligand that we class, like this one, as binding by one donor, the mean error was +0.3, with a standard deviation of 1.9. For the 78 with this case's charges, the mean error was +2.4, with a standard deviation of 1.8. For the 52 with this ion, the mean error was +2.8, with a standard deviation of 2.4. Too few have this ligand to give an error for those.", "scatter": "Independent searches of one solute's outer waters scatter by about 6 kJ/mol, which here is a standard deviation of about 1.3 in the value.", "log₁₀ K of binding": {"ωB97M-V": 2.8, "PBE0-D3(BJ)": 2.4, "r²SCAN-D4": 2.6}, "agreement": "The 3 methods agree in sign, and span 0.4, or 14% of ωB97M-V's value. They share the structures and the model of the water, whose errors aren't in that spread."}, {"model": "with no outer waters", "equation": "[Co(H₂O)₆]²⁺ + C₂H₃N₃ ⇌ [Co(C₂H₃N₃)(H₂O)₅]²⁺ + H₂O", "known_error": "Against 553 binding constants that were measured, or follow from measured constants, ωB97M-V's values with no outer waters were 9.3 powers of ten off on average (185% of their mean size), with a mean error of +9.3. The other methods' average misses were: PBE0-D3(BJ) 10.0, r²SCAN-D4 10.1, LC-ωPBE-D3(BJ) 10.4, CCSD(T) 9.1 (on 188). Between like-charged cases that differ only in the ion or the ligand, the 2741 changes were off by 121% of their measured mean size, and 93% of the 1754 of a power of ten or more had the right sign. Within one oxidation state, the 2708 changes were off by 120% of their measured mean size, and 93% of the 1736 of a power of ten or more had the right sign. The check of ωB97M-V, whose marks were 2 powers of ten, 50% and 85%, was missed. For the 270 with a ligand that we class, like this one, as binding by one donor, the mean error was +6.9, with a standard deviation of 5.1. For the 78 with this case's charges, the mean error was +4.3, with a standard deviation of 3.5. For the 52 with this ion, the mean error was +7.8, with a standard deviation of 5.1. Too few have this ligand to give an error for those.", "log₁₀ K of binding": {"ωB97M-V": 2.0, "PBE0-D3(BJ)": 2.4, "r²SCAN-D4": 2.1, "LC-ωPBE-D3(BJ)": 3.2}, "agreement": "The 4 methods agree in sign, and span 1.2, or 60% of ωB97M-V's value. They share the structures and the model of the water, whose errors aren't in that spread.", "in_another_continuum": {"ωB97M-V in C-PCM": 2.8}}], "free_energy's_parts_kJ_per_mol": {"ωB97M-V energy in a vacuum": -103.7, "ωB97M-V SMD solvation": 76.7, "B3LYP-D4 nuclear motion, with spin and symmetry": 15.3, "total with no outer waters": -11.7, "ωB97M-V change to the model with outer waters": -4.5, "total with 12 outer waters": -16.2}, "species": [{"species": "[Co(H₂O)₆]²⁺", "spin": "quartet", "spins_tried": ["quartet"], "ωB97M-V_⟨S²⟩": 3.754, "coordination_number": 6, "shape": "octahedral", "bonds_to_the_centre": [{"donor": "H₂O", "B3LYP-D4_lengths_Å": [2.112, 2.113, 2.113, 2.126, 2.126, 2.126], "ωB97M-V_bond_orders": [0.16, 0.16, 0.16, 0.16, 0.16, 0.16]}], "ωB97M-V_charges_e": {"Co": 1.44, "H₂O, on average": 0.09}, "ωB97M-V_spin_on_the_centre": 2.8, "most_positive_proton": {"on": "O", "ωB97M-V_charge_e": 0.436, "B3LYP-D4_bond_length_Å": 0.971}, "ωB97M-V_levels_eV": {"highest filled": -10.672, "lowest empty": 0.311}, "ωB97M-V_dipole_D": 8.37, "ωB97M-V_SMD_solvation_energy_kJ_per_mol": -928.8, "B3LYP-D4_zero_point_energy_kJ_per_mol": 384.8, "B3LYP-D4_symmetric_stretch_of_the_bonds_to_the_centre_cm⁻¹": 346, "symmetry_number": 24, "searched": {"relaxations by the learned potential": 396, "constitutions ranked by DFT": 13, "forms that DFT began to relax": 12}, "other_forms": [{"form": "[Co(H₂O)₅]²⁺", "spin": "quartet", "shape": "trigonal bipyramidal", "donors": {"H₂O": 5}, "free_energy_above_it_with_no_outer_waters_kJ_per_mol": {"ωB97M-V": 27.5, "PBE0-D3(BJ)": 23.6, "r²SCAN-D4": 29.8, "LC-ωPBE-D3(BJ)": 21.7}}], "its_clusters_with_outer_waters": [{"hydrogen_bonds_given_to_the_outer_waters": 12, "hydrogen_bonds_taken_from_them": 6, "ωB97M-V_charge_on_them_e": 0.52, "B3LYP-D4_bonds_to_the_centre_Å": {"H₂O": [2.138, 2.142, 2.143, 2.153, 2.156, 2.156]}, "ωB97M-V_chemical_potential_less_that_with_no_outer_waters_kJ_per_mol": -12.3}, {"hydrogen_bonds_given_to_the_outer_waters": 12, "hydrogen_bonds_taken_from_them": 3, "ωB97M-V_charge_on_them_e": 0.63, "B3LYP-D4_bonds_to_the_centre_Å": {"H₂O": [2.072, 2.134, 2.137, 2.148, 2.15, 2.172]}, "ωB97M-V_chemical_potential_less_that_with_no_outer_waters_kJ_per_mol": -23.4}, {"hydrogen_bonds_given_to_the_outer_waters": 12, "hydrogen_bonds_taken_from_them": 4, "ωB97M-V_charge_on_them_e": 0.59, "B3LYP-D4_bonds_to_the_centre_Å": {"H₂O": [2.073, 2.13, 2.151, 2.156, 2.162, 2.167]}, "ωB97M-V_chemical_potential_less_that_with_no_outer_waters_kJ_per_mol": -14.9}]}, {"species": "C₂H₃N₃", "spin": "singlet", "the_ligands'_movable_protons_are_on": {"ring N (like atom 1)": 1}, "most_positive_proton": {"on": "N", "ωB97M-V_charge_e": 0.378, "B3LYP-D4_bond_length_Å": 1.02}, "ωB97M-V_most_negative_donor's_charge_e": -0.51, "ωB97M-V_levels_eV": {"highest filled": -10.079, "lowest empty": 1.347}, "ωB97M-V_dipole_D": 4.02, "ωB97M-V_SMD_solvation_energy_kJ_per_mol": -46.5, "B3LYP-D4_zero_point_energy_kJ_per_mol": 157.5, "symmetry_number": 1, "searched": {"relaxations by the learned potential": 132, "constitutions ranked by DFT": 2, "forms that DFT began to relax": 2}, "its_clusters_with_outer_waters": [{"hydrogen_bonds_given_to_the_outer_waters": 1, "hydrogen_bonds_taken_from_them": 3, "ωB97M-V_charge_on_them_e": -0.1, "ωB97M-V_chemical_potential_less_that_with_no_outer_waters_kJ_per_mol": 20.5}, {"hydrogen_bonds_given_to_the_outer_waters": 1, "hydrogen_bonds_taken_from_them": 3, "ωB97M-V_charge_on_them_e": -0.1, "ωB97M-V_chemical_potential_less_that_with_no_outer_waters_kJ_per_mol": 21.4}, {"hydrogen_bonds_given_to_the_outer_waters": 1, "hydrogen_bonds_taken_from_them": 2, "ωB97M-V_charge_on_them_e": -0.1, "ωB97M-V_chemical_potential_less_that_with_no_outer_waters_kJ_per_mol": 20.8}]}, {"species": "[Co(C₂H₃N₃)(H₂O)₅]²⁺", "spin": "quartet", "spins_tried": ["quartet"], "ωB97M-V_⟨S²⟩": 3.755, "coordination_number": 6, "shape": "octahedral", "opposite_each_other": ["H₂O and H₂O", "H₂O and H₂O", "H₂O and ring N (like atom 3) of C₂H₃N₃"], "bonds_to_the_centre": [{"donor": "ring N (like atom 3) of C₂H₃N₃", "B3LYP-D4_lengths_Å": [2.088], "ωB97M-V_bond_orders": [0.22]}, {"donor": "H₂O", "B3LYP-D4_lengths_Å": [2.129, 2.135, 2.136, 2.14, 2.142], "ωB97M-V_bond_orders": [0.16, 0.15, 0.15, 0.15, 0.15]}], "ωB97M-V_charges_e": {"Co": 1.43, "C₂H₃N₃": 0.13, "H₂O, on average": 0.09}, "ωB97M-V_spin_on_the_centre": 2.79, "the_ligands'_movable_protons_are_on": {"ring N (like atom 1)": 1}, "most_positive_proton": {"on": "O", "ωB97M-V_charge_e": 0.434, "B3LYP-D4_bond_length_Å": 0.971}, "ωB97M-V_levels_eV": {"highest filled": -10.487, "lowest empty": 0.414}, "ωB97M-V_dipole_D": 9.71, "ωB97M-V_SMD_solvation_energy_kJ_per_mol": -867.8, "B3LYP-D4_zero_point_energy_kJ_per_mol": 483.6, "symmetry_number": 4, "searched": {"relaxations by the learned potential": 704, "constitutions ranked by DFT": 60, "forms that DFT began to relax": 21}, "other_forms": [{"form": "[Co(C₂H₃N₃)(H₂O)₅]²⁺", "spin": "quartet", "shape": "octahedral", "donors": {"ring N (like atom 1) of C₂H₃N₃": 1, "H₂O": 5}, "the_ligands'_movable_protons_are_on": {"ring N (like atom 3)": 1}, "free_energy_above_it_with_no_outer_waters_kJ_per_mol": {"ωB97M-V": 7.5, "PBE0-D3(BJ)": 6.1, "r²SCAN-D4": 5.8, "LC-ωPBE-D3(BJ)": 7.4}}, {"form": "[Co(C₂H₃N₃)(H₂O)₄]²⁺", "spin": "quartet", "shape": "trigonal bipyramidal", "donors": {"ring N (like atom 3) of C₂H₃N₃": 1, "H₂O": 4}, "the_ligands'_movable_protons_are_on": {"ring N (like atom 1)": 1}, "free_energy_above_it_with_no_outer_waters_kJ_per_mol": {"ωB97M-V": 26.8, "PBE0-D3(BJ)": 22.4, "r²SCAN-D4": 27.5, "LC-ωPBE-D3(BJ)": 21.0}}], "B3LYP-D4_harmonic_wavenumbers_cm⁻¹": "19 34 54 75 87 94 99 111 127 134 138 143 146 154 177 188 202 207 243 285 309 320 335 367 380 385 416 429 529 556 559 581 596 643 680 700 899 907 988 1017 1083 1165 1195 1290 1336 1426 1515 1576 1579 1580 1583 1588 1590 3276 3287 3582 3748 3750 3751 3751 3752 3825 3826 3826 3827 3827", "B3LYP-D4_atoms_Å": "Co 0.000 0.000 0.000; C -1.097 -0.285 2.906; N -0.428 -0.851 1.858; C -0.145 -2.085 2.274; N -0.627 -2.233 3.510; N -1.236 -1.102 3.931; H -1.478 0.734 2.898; H 0.383 -2.859 1.721; O 1.991 -0.777 0.134; O 0.540 0.900 -1.859; O -0.583 -1.752 -1.059; O -1.937 0.852 -0.293; O 0.489 1.834 0.990; H -0.578 -3.060 4.107; H 2.510 -0.482 0.900; H 2.557 -0.618 -0.638; H -0.140 1.471 -2.252; H 0.802 0.286 -2.564; H -0.550 -1.692 -2.027; H -0.096 -2.562 -0.832; H -2.558 0.291 -0.786; H -2.407 1.106 0.518; H 0.829 2.536 0.412; H 1.125 1.767 1.720", "forms_compared_with_outer_waters": {"about": "Each is from its own search, and as DFT left it. Their free energies are by ωB97M-V and the learned potential's vibrations, and are unsure by about 10 kJ/mol. ", "forms": [{"form": "[Co(C₂H₃N₃)(H₂O)₅]²⁺", "spin": "quartet", "shape": "octahedral", "donors": {"ring N (like atom 3) of C₂H₃N₃": 1, "H₂O": 5}, "the_ligands'_movable_protons_are_on": {"ring N (like atom 1)": 1}, "free_energy_kJ_per_mol": 0}, {"form": "[Co(C₂H₃N₃)(H₂O)₅]²⁺", "spin": "quartet", "shape": "octahedral", "donors": {"ring N (like atom 1) of C₂H₃N₃": 1, "H₂O": 5}, "the_ligands'_movable_protons_are_on": {"ring N (like atom 3)": 1}, "free_energy_kJ_per_mol": 1}]}, "its_clusters_with_outer_waters": [{"hydrogen_bonds_given_to_the_outer_waters": 11, "hydrogen_bonds_taken_from_them": 5, "ωB97M-V_charge_on_them_e": 0.51, "B3LYP-D4_bonds_to_the_centre_Å": {"ring N (like atom 3) of C₂H₃N₃": [2.108], "H₂O": [2.141, 2.144, 2.16, 2.173, 2.173]}, "ωB97M-V_chemical_potential_less_that_with_no_outer_waters_kJ_per_mol": -9.5}], "the_first_cluster's_B3LYP-D4_atoms_Å": "Co 0.000 0.000 0.000; C -1.711 -0.550 2.571; N -0.752 -0.987 1.704; C -0.458 -2.214 2.139; N -1.206 -2.484 3.210; N -2.010 -1.437 3.502; H -2.186 0.425 2.503; H 0.263 -2.903 1.708; O 1.963 -0.597 0.623; O 0.747 1.118 -1.691; O -0.155 -1.788 -1.168; O -1.996 0.530 -0.675; O 0.100 1.821 1.183; H -1.219 -3.352 3.786; H 2.164 -0.147 1.473; H 2.714 -0.330 0.019; H 0.022 1.204 -2.361; H 1.493 0.713 -2.191; H -0.045 -1.664 -2.144; H 0.529 -2.446 -0.889; H -2.544 -0.288 -0.608; H -2.393 1.213 -0.080; H 0.473 2.556 0.640; H 0.775 1.681 1.888; O -2.888 -2.059 -0.628; H -3.394 -2.368 -1.394; H -1.946 -2.201 -0.866; O 2.395 1.283 2.585; H 2.726 1.369 3.491; H 2.998 1.811 2.008; O 1.862 -3.275 -0.080; H 2.600 -3.505 -0.664; H 2.100 -2.404 0.310; O -2.487 2.974 -4.854; H -2.371 3.863 -4.482; H -3.445 2.889 -4.984; O 1.409 3.475 -0.554; H 1.197 2.739 -1.179; H 1.161 4.302 -0.992; O 0.117 -1.243 -3.819; H -0.193 -1.863 -4.496; H -0.505 -0.475 -3.832; O 4.011 0.182 -0.891; H 3.622 0.191 -1.788; H 4.006 1.109 -0.564; O -1.393 0.970 -3.328; H -1.887 0.874 -2.484; H -1.815 1.699 -3.842; O 3.743 2.572 0.541; H 2.982 3.051 0.131; H 4.449 3.228 0.639; O -1.207 -4.822 4.741; H -1.088 -4.664 5.691; H -2.031 -5.333 4.681; O -2.610 2.479 1.129; H -2.734 3.367 0.761; H -1.653 2.416 1.338; O 2.588 -0.120 -3.341; H 1.798 -0.623 -3.654; H 2.840 0.451 -4.083"}], "run_times": ["a search by a learned potential (OrbMol-v2, with a cheap continuum), with single points by B3LYP-D4 in C-PCM water in PySCF, 6 runs (3 to 27 atoms): 18 to 657 s each on 8 vCPUs (AMD EPYC, Intel Xeon).", "relaxation of the likeliest forms by B3LYP-D4 in C-PCM water, in PySCF, 2 runs (22 atoms): 819 to 1,046 s each on 8 vCPUs (AMD EPYC, Intel Xeon).", "a search by a learned potential (OrbMol-v2, with a cheap continuum), with single points and forces by B3LYP-D4 in C-PCM water in PySCF, 3 runs (22 to 27 atoms): 264 to 1,164 s each on 8 vCPUs (AMD EPYC).", "relaxation of the likeliest forms by B3LYP-D4 in C-PCM water, in PySCF, 2 runs (3 to 8 atoms): 17 to 44 s each on 4 vCPUs (AMD EPYC).", "vibrations by B3LYP-D4 in C-PCM water, in PySCF, 2 runs (3 to 8 atoms): 5 to 62 s each on 4 vCPUs (AMD EPYC).", "def2-TZVPD single points in PySCF, in four functionals in SMD water, and in ωB97M-V also in C-PCM and a vacuum, 11 runs (3 to 27 atoms): 11 to 1,248 s each on 4 vCPUs (AMD EPYC, Intel Xeon).", "vibrations by B3LYP-D4 in C-PCM water, in PySCF, 5 runs (16 to 24 atoms): 251 to 1,461 s each on 16 vCPUs (AMD EPYC, Intel Xeon).", "a search of outer waters by a learned potential (OrbMol-v2, with a cheap continuum), 8 runs (44 to 60 atoms): 694 to 1,426 s each on 32 vCPUs (AMD EPYC, Intel Xeon).", "relaxation with outer waters by B3LYP-D4 in C-PCM water, in PySCF, 6 runs (44 to 55 atoms): 395 to 1,806 s each on 16 vCPUs (AMD EPYC, Intel Xeon).", "vibrations with outer waters by B3LYP-D4 in C-PCM water, in PySCF, 16 runs (44 to 60 atoms): 1,163 to 2,549 s each on 32 vCPUs (AMD EPYC, Intel Xeon).", "def2-TZVPD single points in PySCF, in three functionals in SMD water, 6 runs (44 to 55 atoms): 509 to 1,709 s each on 16 vCPUs (AMD EPYC).", "relaxation of the likeliest forms by B3LYP-D4 in C-PCM water, in PySCF, 4 runs (24 to 27 atoms): 363 to 4,804 s each on 16 vCPUs (AMD EPYC).", "relaxation with outer waters by B3LYP-D4 in C-PCM water, in PySCF, 2 runs (60 atoms): 1,500 to 2,207 s each on 32 vCPUs (AMD EPYC).", "def2-TZVPD single points in PySCF, in three functionals in SMD water, 2 runs (60 atoms): 1,232 to 1,408 s each on 32 vCPUs (AMD EPYC, Intel Xeon)."]}